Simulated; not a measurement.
{"formula": "HfZr2Zn6", "space_group": "P6/mmm", "property": "relaxed structure and formation energy", "method": {"name": "r²SCAN", "program": "dft", "known_error": "On alloys and other crystals with few anions or none in our tests, it missed measured formation enthalpies by 0.05 eV per atom and volumes by 1.5% on average. Its competing phases and elements may have used any of our builds. Put on one zero, their energies agreed within 0.13 meV per atom in nine of ten, but about one magnetic run in fifty ended in another state."}, "notes": ["A learned potential took the relaxation's first steps, and DFT finished it. No distortion of lower symmetry was looked for, except any that an order of spins or orbitals brings, so the crystal may be unstable against one.", "The values with spin–orbit coupling rest on a further run, with no atom moved. All the others leave it out.", "The hull is built from a list of measured and predicted phases of these elements, in the same method. Most of those were relaxed by a learned potential and then loosely by DFT, which in a few left the potential's cell as it was.", "In our tests the cohesive energies of 22 transition metals missed by 0.4 eV per atom on average, and a compound carries its elements' errors in proportion.", "The states at the Fermi level are averaged over about 0.1 eV.", "The formation energy is relative to hcp Hf, ω-Zr (lower in r²SCAN than its usual form) and hcp Zn.", "Our list of phases has no other structure of this formula, so none was compared."], "values": {"formation_energy_eV_per_atom": -0.326, "energy_above_hull_meV_per_atom": 19, "cohesive_energy_eV_per_atom": 3.28, "band_gap_eV": 0.0, "states_at_fermi_level_per_eV_per_atom": 0.66, "unenhanced_sommerfeld_coefficient_mJ_per_K2_per_mol_of_atoms": 1.55, "density_g_per_cm3": 8.25, "volume_Å3_per_atom": 16.84, "magnetic_order": "none", "formation_energy_with_spin_orbit_eV_per_atom": -0.326, "band_gap_with_spin_orbit_eV": 0.0, "states_at_fermi_level_with_spin_orbit_per_eV_per_atom": 0.66, "dimensions_of_bonding": 3, "is_polar": false, "nearest_neighbours_Å": {"Zn–Zn": 2.46, "Hf–Zn": 2.93, "Zr–Zn": 2.94}, "neighbours": {"Hf": "12 Zn at 2.93 Å and 2 Hf at 3.20 Å", "Zr": "12 Zn at 2.94 Å and 2 Zr at 3.20 Å", "Zn": "5 Zn (2 at 2.46, 1 at 2.48 and 2 at 3.20 Å), 2 Hf at 2.93 Å and 4 Zr at 2.94 Å"}, "lowest_mixture_of_other_formulas": [{"formula": "ZrZn2", "space_group": "Fd-3m", "share_of_atoms": 0.667, "formation_energy_eV_per_atom": -0.374, "structure_is_from": "the Materials Project"}, {"formula": "HfZn2", "space_group": "Fd-3m", "share_of_atoms": 0.333, "formation_energy_eV_per_atom": -0.288, "structure_is_from": "the Materials Project"}], "energy_above_that_mixture_meV_per_atom": 19}, "structure": {"cell": {"a": 7.401, "c": 3.195}, "sites": [["Hf", "1a", 0, 0, 0], ["Zr", "2c", "1/3", "2/3", 0], ["Zn", "6k", 0.3325, 0, 0.5]], "relaxed_in": "r²SCAN", "before_relaxation": {"source": "a calculated one from the Alexandria database", "space_group": "P6/mmm", "cell": {"a": 7.517, "c": 3.172}, "sites": [["Hf", "1a", 0, 0, 0], ["Zr", "2c", "1/3", "2/3", 0], ["Zn", "6k", 0.3324, 0, 0.5]]}}, "notes_on_the_results": {"notes": ["The relaxed crystal is itself among the listed phases, one from Alexandria.", "No lower state came from starting with parallel or opposed spins."]}, "run_times": {"relaxation_and_ground_state": ["The learned potential PET-MAD, first guess at the structure, which DFT may not use (9 atoms): 11 s on 4 vCPUs (AMD EPYC).", "r²SCAN single point, 11 runs: from 8 s (9 atoms, 275 k-points, light settings) to 40 s (18 atoms, 150 k-points, spin-polarised, light settings) on 4 vCPUs (AMD EPYC), summing to 3.3 min.", "r²SCAN single point (18 atoms, 198 k-points, spin-polarised, light settings): 18 s on 16 vCPUs (AMD EPYC).", "r²SCAN relaxation (9 atoms, 300 k-points, 4 steps): 20 s on 4 vCPUs (AMD EPYC).", "r²SCAN single point with band energies (9 atoms, 324 k-points, bands at 152 k-points): 11 s on 16 vCPUs (AMD EPYC).", "r²SCAN single point with density of states (9 atoms, 144 k-points, 1,152-point k-mesh for the density of states): 16 s on 4 vCPUs (AMD EPYC).", "r²SCAN+SOC single point with density of states (9 atoms, 144 k-points, 1,152-point k-mesh for the density of states): 15 s on 16 vCPUs (AMD EPYC).", "Together these used 28 vCPU-minutes."]}}